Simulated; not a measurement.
{"material": "amorphous SiO₂/largely crystalline HfO₂ with an oxide layer of 75% Nb and 25% Lu", "family": "dipole layers between amorphous silica and largely crystalline hafnia", "design": {"dopant": "Lu", "codopant": "Nb", "share": 75}, "added_cations_1e14_per_cm2": {"Lu": 1.81, "Nb": 5.44}, "method": "Learned potentials made this structure. NEP89 quenched the two films, and PET-MAD relaxed them, and then, with every mass set to 25 u, melted the middle of the stack at 5000 K, held it at 3200 K for 4.5 ps, cooled it to 1400 K in 9 ps and then to 100 K, and relaxed it. r²SCAN at 500 eV (PAW, Γ point, dipole correction) then relaxed it for up to 12 steps, towards 0.12 eV/Å. Atoms tagged 0 stayed where the potentials put them, and those tagged 2 moved as one body. The undoped stacks' and crystalline oxides' values were calculated beforehand in the DFT code, with the same PAW files. A threshold shift is the vacuum step of a blank, which is the same stack with a layer of HfO₂, less this stack's.", "check_against_measurements": "This method missed its check: for six elements, differences between mean shifts were 0.32 V off, where 0.25 was allowed and predicting no change gives 0.44. That supports a large change's direction, and not its size. The other quantities are unchecked. No measured shift was compared for Lu. No measured shift was compared for Nb.", "limits": "There is no silicon channel, gate metal or fixed charge, and the layer was put at the interface by hand. The potentials have no explicit long-range electrostatics. PET-MAD's energies favour large dipoles more than r²SCAN's do, so it probably exaggerates differences between layers. The slab's free faces can set its gap. The melt's height is fixed by an assumed volume for each oxide, which the added thickness mostly repeats.", "note": "This is one small glass. Its step scatters from glass to glass by 0.6 to 1.2 V, depending on the layer, so only the mean of many is a prediction. A state's shares are as the DFT code divides it among the atoms, and another division would give other shares.", "zero_of_the_shifts": "The blank only adds HfO₂ to HfO₂, which should shift nothing, yet its vacuum step lies 0.26 ± 0.05 V from that of the stack with no layer, for an unknown cause. So the zero of these shifts is unsure by about that much, and those from the blank were mostly more negative than the measured ones. This layer's mean shift is negative from the blank and positive from the stack with no layer, so the calculation doesn't show which way it moves a threshold.", "threshold_shift_of_all_cells_V": {"mean": -0.07, "standard_error": 0.066, "cells": 128, "mean_from_the_stack_with_no_layer": 0.194}, "r2SCAN": {"vacuum_step_hafnia_less_silica_eV": -1.002, "slab_gap_eV": 3.232, "highest_filled_state_shares": {"Si": 0.01, "O": 0.91, "Hf": 0.01, "Nb": 0.01, "Lu": 0.06}, "lowest_empty_state_shares": {"Si": 0.01, "O": 0.31, "Hf": 0.02, "Nb": 0.66, "Lu": 0.0}, "threshold_shift_V": -0.911, "largest_force_left_eV_per_angstrom": 0.067, "dopants": {"Lu": {"effective_coordination_number": 5.0, "oxygen_bond_angstrom": 2.2, "share_of_its_oxygens_on_Si": 0.45, "share_of_its_oxygens_on_Hf": 0.18}, "Nb": {"effective_coordination_number": 4.51, "oxygen_bond_angstrom": 1.911, "share_of_its_oxygens_on_Si": 0.21, "share_of_its_oxygens_on_Hf": 0.46}}, "Si_O_Si_bridges": 44, "oxygens_on_one_Si": 8, "O_O_bonds": 0}, "structure_from_the_learned_potentials": {"cell_angstrom": [10.5, 10.5, 30.0], "elements": "Si Si O O O O Si Si O Si Si Si O O Si O O O O O Si Si Si O Si Si O O Si Si O Si O O O O O Si Si O O O O O O O O O O O Si O Si O O O Si O O O Si O O O O O O O O Si Si O O O O O O O O Hf Hf O Hf Hf O O Hf O O Hf Hf O O O Hf O O O O O O O Hf O O Hf Hf Hf Hf O O Hf Hf O O O Hf Hf O O O O O O Hf O O Hf Hf O O O O Hf O O Hf O O O Hf O Hf O Nb O Nb O O O Lu O Nb O O O O O O O Nb O Lu O O O O Nb Nb O", "tags": "01010001011101111101010101100000111011110001101110110101101000011001101012222211222222211221121212121111111222211221222111212212121221111122111111111111111111111111111111", "positions_angstrom": [[0.085, 1.847, 6.517], [1.152, 8.308, 9.607], [5.733, 1.923, 9.18], [9.95, 1.524, 14.507], [9.48, 2.924, 5.886], [9.494, 8.159, 6.457], [8.336, 3.964, 6.513], [0.994, 0.976, 14.358], [6.788, 7.422, 6.227], [2.931, 2.503, 11.455], [6.76, 1.559, 10.374], [2.22, 10.127, 12.09], [6.843, 3.628, 5.938], [3.562, 6.512, 11.754], [4.986, 7.269, 11.368], [5.282, 3.286, 14.129], [6.062, 6.109, 11.63], [0.962, 0.2, 12.922], [8.656, 5.58, 6.408], [5.597, 8.55, 12.153], [0.212, 9.227, 6.808], [0.326, 3.761, 11.349], [4.4, 2.756, 8.785], [9.845, 3.345, 12.546], [8.275, 7.118, 6.889], [8.748, 7.281, 10.036], [1.349, 2.52, 11.2], [4.267, 8.167, 5.446], [3.259, 9.254, 6.196], [3.869, 7.798, 8.564], [1.657, 8.867, 6.085], [5.261, 3.991, 6.199], [6.541, 0.012, 10.696], [8.518, 5.935, 10.948], [1.771, 9.296, 10.765], [4.216, 2.88, 5.574], [2.841, 9.014, 13.144], [6.509, 3.061, 13.169], [7.537, 5.834, 12.24], [3.651, 3.124, 10.144], [1.594, 2.156, 5.968], [10.28, 0.24, 6.321], [2.362, 7.375, 8.992], [4.804, 7.819, 9.865], [3.24, 3.767, 12.51], [8.092, 7.309, 8.509], [8.317, 1.797, 9.879], [3.227, 0.916, 11.764], [7.409, 4.377, 12.869], [3.715, 9.208, 7.766], [9.235, 2.907, 13.961], [7.956, 8.41, 10.847], [5.203, 6.975, 6.125], [8.077, 6.698, 13.53], [8.313, 3.641, 8.093], [7.787, 9.901, 12.997], [6.991, 9.368, 11.749], [0.012, 2.103, 8.118], [10.374, 7.442, 10.097], [4.516, 6.73, 7.565], [3.172, 1.799, 6.245], [5.078, 5.465, 5.499], [3.427, 1.845, 7.856], [2.542, 5.843, 13.943], [10.034, 3.825, 9.969], [3.462, 0.288, 5.688], [4.916, 3.97, 7.811], [5.681, 0.29, 14.869], [6.291, 2.392, 11.701], [9.313, 2.744, 8.987], [2.658, 5.305, 12.392], [0.502, 9.185, 8.426], [8.469, 0.764, 19.123], [4.288, 4.231, 22.742], [1.811, 2.476, 24.499], [4.62, 5.981, 24.553], [9.87, 2.473, 24.554], [1.811, 5.978, 24.5], [9.944, 2.532, 17.155], [9.426, 6.065, 19.116], [3.177, 9.478, 23.026], [7.06, 9.479, 24.498], [5.765, 7.727, 24.128], [0.513, 4.223, 24.129], [4.287, 0.729, 22.742], [1.76, 7.728, 22.541], [0.512, 7.724, 24.128], [5.425, 4.225, 18.884], [2.126, 2.073, 14.435], [0.516, 0.724, 24.129], [8.428, 9.476, 23.026], [8.202, 4.303, 18.974], [2.881, 5.934, 20.841], [9.54, 0.725, 22.741], [4.24, 2.519, 19.168], [7.01, 7.724, 22.541], [2.918, 9.476, 20.88], [1.811, 9.476, 24.499], [0.438, 2.34, 20.245], [7.062, 5.979, 24.501], [0.223, 4.408, 18.693], [0.358, 9.454, 20.716], [6.76, 4.25, 20.437], [5.636, 2.466, 20.679], [1.13, 10.413, 15.575], [1.573, 7.745, 20.389], [1.567, 4.23, 20.376], [3.176, 5.98, 23.026], [5.762, 0.727, 24.129], [4.619, 9.477, 24.553], [7.058, 2.476, 24.498], [4.257, 9.482, 19.149], [9.413, 9.451, 19.262], [9.87, 5.974, 24.551], [1.76, 4.227, 22.543], [5.61, 7.583, 18.685], [8.427, 2.474, 23.027], [8.427, 5.975, 23.026], [4.617, 2.48, 24.554], [5.576, 0.799, 18.809], [4.854, 9.411, 17.114], [9.474, 4.148, 14.959], [9.538, 4.223, 22.742], [8.14, 2.535, 20.884], [3.177, 2.479, 23.026], [7.01, 0.726, 22.542], [2.892, 2.492, 20.854], [5.762, 4.228, 24.13], [9.335, 2.61, 19.086], [7.007, 4.228, 22.543], [0.279, 7.8, 18.605], [1.76, 0.729, 22.541], [9.538, 7.726, 22.739], [6.817, 7.693, 20.453], [5.609, 6.015, 20.662], [8.239, 7.77, 18.981], [6.854, 0.769, 20.438], [7.214, 1.167, 16.718], [4.288, 7.729, 22.74], [9.87, 9.474, 24.553], [1.638, 0.622, 20.362], [7.345, 8.487, 15.667], [4.19, 5.897, 19.146], [3.115, 0.712, 18.991], [0.555, 9.184, 16.876], [1.206, 5.118, 11.676], [5.47, 0.765, 16.598], [1.72, 4.334, 16.167], [0.381, 6.042, 20.551], [9.493, 5.925, 16.936], [7.892, 0.074, 14.931], [2.928, 4.205, 18.92], [0.001, 4.242, 16.641], [2.111, 8.008, 16.017], [8.163, 6.007, 20.862], [8.129, 9.465, 20.91], [5.664, 9.443, 20.561], [7.733, 2.234, 13.943], [9.304, 9.632, 17.081], [10.05, 7.966, 15.369], [8.473, 7.027, 15.38], [4.302, 6.135, 17.026], [3.479, 3.411, 15.224], [0.791, 10.325, 18.438], [3.062, 7.763, 19.006], [4.733, 7.657, 14.89], [4.296, 2.301, 16.902], [2.975, 7.673, 14.483], [5.598, 7.399, 16.7], [6.947, 6.166, 16.404]]}, "structure_after_r2SCAN": {"cell_angstrom": [10.5, 10.5, 30.0], "elements": "Si Si O O O O Si Si O Si Si Si O O Si O O O O O Si Si Si O Si Si O O Si Si O Si O O O O O Si Si O O O O O O O O O O O Si O Si O O O Si O O O Si O O O O O O O O Si Si O O O O O O O O Hf Hf O Hf Hf O O Hf O O Hf Hf O O O Hf O O O O O O O Hf O O Hf Hf Hf Hf O O Hf Hf O O O Hf Hf O O O O O O Hf O O Hf Hf O O O O Hf O O Hf O O O Hf O Hf O Nb O Nb O O O Lu O Nb O O O O O O O Nb O Lu O O O O Nb Nb O", "tags": "01010001011101111101010101100000111011110001101110110101101000011001101012222211222222211221121212121111111222211221222111212212121221111122111111111111111111111111111111", "positions_angstrom": [[0.085, 1.847, 6.517], [1.157, 8.307, 9.596], [5.733, 1.923, 9.18], [9.999, 1.559, 14.446], [9.48, 2.924, 5.886], [9.494, 8.159, 6.457], [8.336, 3.964, 6.513], [1.028, 0.992, 14.272], [6.788, 7.422, 6.227], [2.964, 2.506, 11.44], [6.761, 1.528, 10.359], [2.239, 10.144, 12.031], [6.843, 3.628, 5.938], [3.594, 6.543, 11.784], [5.02, 7.278, 11.348], [5.322, 3.262, 14.112], [6.068, 6.077, 11.52], [0.97, 0.226, 12.836], [8.656, 5.58, 6.408], [5.665, 8.521, 12.154], [0.212, 9.227, 6.808], [0.365, 3.766, 11.3], [4.4, 2.756, 8.785], [9.873, 3.358, 12.485], [8.275, 7.118, 6.889], [8.772, 7.257, 10.019], [1.386, 2.524, 11.175], [4.267, 8.167, 5.446], [3.259, 9.254, 6.196], [3.869, 7.798, 8.564], [1.657, 8.867, 6.085], [5.261, 3.991, 6.199], [6.592, -0.027, 10.668], [8.535, 5.886, 10.88], [1.787, 9.318, 10.713], [4.216, 2.88, 5.574], [2.851, 9.028, 13.075], [6.52, 3.014, 13.126], [7.532, 5.785, 12.15], [3.662, 3.16, 10.134], [1.594, 2.156, 5.968], [10.28, 0.24, 6.321], [2.362, 7.375, 8.992], [4.795, 7.859, 9.866], [3.282, 3.777, 12.491], [8.092, 7.309, 8.509], [8.318, 1.812, 9.889], [3.265, 0.917, 11.719], [7.401, 4.324, 12.763], [3.715, 9.208, 7.766], [9.241, 2.905, 13.88], [7.998, 8.372, 10.854], [5.203, 6.975, 6.125], [8.051, 6.666, 13.432], [8.313, 3.641, 8.093], [7.866, 9.88, 12.978], [7.048, 9.348, 11.742], [0.012, 2.103, 8.118], [10.396, 7.424, 10.089], [4.516, 6.73, 7.565], [3.172, 1.799, 6.245], [5.078, 5.465, 5.499], [3.427, 1.845, 7.856], [2.53, 5.808, 13.914], [10.069, 3.833, 9.927], [3.462, 0.288, 5.688], [4.916, 3.97, 7.811], [5.702, 0.261, 14.734], [6.245, 2.321, 11.688], [9.313, 2.744, 8.987], [2.684, 5.306, 12.359], [0.502, 9.185, 8.426], [8.4, 0.771, 18.97], [4.204, 4.242, 22.567], [1.727, 2.487, 24.325], [4.536, 5.992, 24.379], [9.786, 2.484, 24.38], [1.727, 5.989, 24.326], [9.886, 2.515, 17.033], [9.358, 6.073, 18.969], [3.093, 9.489, 22.852], [6.976, 9.49, 24.324], [5.681, 7.738, 23.954], [0.43, 4.234, 23.955], [4.204, 0.74, 22.568], [1.676, 7.739, 22.366], [0.429, 7.735, 23.953], [5.357, 4.236, 18.714], [2.176, 2.074, 14.328], [0.432, 0.735, 23.955], [8.344, 9.488, 22.852], [8.134, 4.31, 18.808], [2.81, 5.947, 20.666], [9.456, 0.736, 22.567], [4.172, 2.527, 18.992], [6.926, 7.735, 22.366], [2.846, 9.484, 20.701], [1.727, 9.487, 24.325], [0.369, 2.336, 20.094], [6.978, 5.99, 24.326], [0.148, 4.404, 18.574], [0.276, 9.459, 20.547], [6.683, 4.261, 20.261], [5.565, 2.471, 20.504], [1.168, 10.408, 15.465], [1.509, 7.757, 20.215], [1.506, 4.237, 20.212], [3.092, 5.991, 22.852], [5.679, 0.738, 23.954], [4.535, 9.488, 24.379], [6.974, 2.487, 24.324], [4.194, 9.498, 18.977], [9.34, 9.467, 19.089], [9.787, 5.986, 24.377], [1.676, 4.238, 22.369], [5.562, 7.598, 18.526], [8.343, 2.485, 22.853], [8.343, 5.986, 22.852], [4.533, 2.491, 24.38], [5.509, 0.794, 18.641], [4.81, 9.412, 16.951], [9.406, 4.172, 14.861], [9.454, 4.234, 22.568], [8.061, 2.55, 20.717], [3.093, 2.49, 22.852], [6.926, 0.737, 22.368], [2.824, 2.506, 20.679], [5.678, 4.239, 23.956], [9.262, 2.616, 18.95], [6.923, 4.24, 22.369], [0.22, 7.819, 18.428], [1.676, 0.74, 22.367], [9.454, 7.737, 22.565], [6.749, 7.705, 20.284], [5.532, 6.03, 20.491], [8.179, 7.784, 18.806], [6.775, 0.772, 20.268], [7.166, 1.199, 16.612], [4.205, 7.74, 22.565], [9.786, 9.486, 24.379], [1.568, 0.626, 20.186], [7.301, 8.442, 15.599], [4.122, 5.904, 18.972], [3.049, 0.718, 18.822], [0.514, 9.171, 16.728], [1.25, 5.121, 11.616], [5.428, 0.781, 16.431], [1.657, 4.301, 16.068], [0.312, 6.066, 20.391], [9.456, 5.921, 16.819], [7.954, 0.046, 14.928], [2.857, 4.218, 18.752], [-0.06, 4.221, 16.532], [2.089, 8.007, 15.906], [8.086, 6.019, 20.689], [8.055, 9.468, 20.736], [5.59, 9.451, 20.399], [7.763, 2.195, 13.864], [9.261, 9.71, 16.879], [9.998, 7.968, 15.282], [8.438, 6.974, 15.282], [4.268, 6.136, 16.848], [3.466, 3.494, 15.117], [0.741, 10.328, 18.286], [3.004, 7.77, 18.833], [4.731, 7.647, 14.75], [4.233, 2.312, 16.765], [2.969, 7.662, 14.383], [5.587, 7.405, 16.559], [6.922, 6.126, 16.287]]}, "run_times": ["melt and quench of 2 cells with the learned potential PET-MAD, 64 runs (170 atoms): 2,197 to 5,024 s each on 4 vCPUs (AMD EPYC, Intel Xeon).", "r²SCAN relaxation, 128 runs (170 atoms): 110 to 1,292 s each on 16 vCPUs (AMD EPYC, Intel Xeon).", "HSE06 single point, 4 runs (170 atoms): 473 to 808 s each on 16 vCPUs (AMD EPYC, Intel Xeon)."]}